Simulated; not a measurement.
{"formula": "TiCu2Au2", "space_group": "C2/m", "property": "orbital make-up of the electronic states", "method": {"name": "r²SCAN, with Löwdin's projections of the states", "program": "our DFT code", "known_error": "In our tests on 61 crystals, our DFT code and VASP agreed within 0.05 eV on a centre and 1 point on a share nine times in ten, but another choice of orbitals often changes a share by 10 to 60% of itself, and typically moves a centre by 0.1 eV, or by 0.3 for an early metal's d and 0.7 for a metal's p."}, "notes": ["Our DFT code projects the states on free atoms' orbitals, made orthogonal by Löwdin's method, and our own script averages over energy, so counts and shares are approximate.", "A shell's centre is the mean energy of the middle 80% of its filled states, over all its element's atoms, and its marks are the means around their 10% and 90% points. Its count includes its share of the bonds, so a formally empty shell has one too.", "Energies are from the Fermi level, and states are counted down to −12 eV, or −17 for Ti 3d. A shell may have gaps between its marks, so its centre is a mean and needn't be a level. Weight in a distant band can pull a mark far out, and the centre too.", "Densities of states are of both spins, and are converged to about 5%, except beside narrow peaks and in dips. Those at the Fermi level are averaged over about 0.1 eV, so beside a steep edge they take in its tail.", "The rest of the states lies in shells that aren't named, such as most elements' outer s, or in no orbital, as between the atoms. Most metals' empty p shells aren't projected on, so their neighbours' counts and shares take in part of that weight.", "These states are calculated without spin–orbit coupling, which would split Au 5d."], "structure": {"cell": {"a": 8.719, "b": 3.868, "c": 6.126, "beta": 134.52}, "sites": [["Ti", "2a", 0, 0, 0], ["Cu", "4i", 0.3934, 0, 0.1941], ["Au", "4i", 0.2083, 0, 0.6172]], "relaxed_in": "r²SCAN", "starting_structure": "a calculated one from the Alexandria database"}, "values": {"filled_shells": {"Ti 3d": {"electrons_per_atom": 3.0, "centre_eV": -2.56, "lower_mark_eV": -6.4, "upper_mark_eV": -0.4}, "Cu 3d": {"electrons_per_atom": 9.7, "centre_eV": -3.35, "lower_mark_eV": -4.9, "upper_mark_eV": -2.5}, "Au 5d": {"electrons_per_atom": 9.6, "centre_eV": -5.69, "lower_mark_eV": -7.1, "upper_mark_eV": -3.4}}, "states_at_the_fermi_level_per_eV_per_atom": 0.46, "mean_states_per_eV_per_atom_in_ranges_from_the_fermi_level": {"−1.5 to 0 eV": 0.34, "−0.3 to 0 eV": 0.29, "0 to 0.3 eV": 0.77, "0 to 1.5 eV": 0.99}, "shares_at_the_fermi_level_percent": {"Ti 3d": 62, "Cu 3d": 8, "Au 5d": 8, "the rest": 22}, "states_at_the_fermi_level_per_eV_per_atom_of_its_element": {"Ti 3d": 1.44, "Cu 3d": 0.092, "Au 5d": 0.09}}, "ground_state": {"method": "r²SCAN", "program": "our DFT code", "energy_above_hull_meV_per_atom": 76, "magnetic_order": "none"}, "notes_on_the_results": {"notes": ["Within 1.5 eV of the Fermi level the density of states, per eV and atom and averaged over about 0.1 eV, is highest (1.33) at +0.40 eV. It stays above half of that from +0.12 to +1.43 eV. Within 1.5 eV of the Fermi level it is lowest (0.19) at −0.35 eV."]}, "run_times": {"this_property": ["Our DFT code, r²SCAN single point with density of states (5 atoms, 11×11×11 k-mesh, 20×20×20 k-mesh for the density of states): 33 s on 16 vCPUs (AMD EPYC)."]}}